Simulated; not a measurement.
{"formula": "TlSe", "space_group": "I4/mcm", "property": "an error bar on a formation energy", "method": {"name": "BEEF-vdW's ensemble, starting from the crystal as relaxed in r²SCAN+rVV10", "program": "VASP 6.6.1", "settings": {"compare": "elements"}, "run_in": "BEEF-vdW", "as_run": ["Energies in BEEF-vdW, by VASP. Each spread is one standard deviation over its ensemble of functionals, with the structures and densities held.", "The crystal was relaxed again in BEEF-vdW, and its volume grew by 11.3%."], "by_quantity": ["formation energy: BEEF-vdW, with its ensemble's spread"], "in_general": "The crystal, its elements and competing phases are relaxed in BEEF-vdW, a trained functional with an ensemble of variants (Wellendorff et al., 2012). Of our 124 nonmagnetic compounds, 65% had a measured enthalpy within one spread. BEEF-vdW's formation enthalpies were 0.18 eV per atom too shallow for insulators, 0.12 for carbides, nitrides and borides, and about right for intermetallics. The spread misses errors that all variants share, as in NiO. VASP gives the energies, their parts, forces and stresses, and ASE makes the ensemble's members from the parts. Our own scripts step the structures to their minima, take differences between phases, and work out the members' spread and shares."}, "notes": ["Energies in BEEF-vdW, by VASP. Each spread is one standard deviation over its ensemble of functionals, with the structures and densities held.", "It wasn't set against any competing phase."], "caution": "Some of these results are doubtful; see the notes after them.", "structure": {"cell": {"a": 8.023, "c": 7.027}, "sites": [["Tl", "4a", 0, 0, 0.25], ["Tl", "4b", 0, 0.5, 0.25], ["Se", "8h", 0.1802, 0.6802, 0]], "relaxed_in": "r²SCAN+rVV10", "starting_structure": "a measured one from the Crystallography Open Database"}, "values": {"formation_energy_in_BEEF-vdW_in_eV_per_atom": "-0.285 (relaxed again to a volume 11% larger than its ground state's)", "spread_of_the_formation_energy_over_BEEF-vdW's_ensemble_in_eV_per_atom": "0.069 (relaxed again to a volume 11% larger than its ground state's)"}, "notes_on_the_results": {"notes": ["The crystal was relaxed again in BEEF-vdW, and its volume grew by 11.3%.", "Formation energy: −0.285 eV per atom, with a spread of 0.069, from hcp Tl (space group P6_3/mmc) and trigonal Se (space group P3_121).", "In BEEF-vdW the crystal relaxed again to a volume 11% larger than its ground state's. So a difference from a value for the ground state's structure may be partly the structure's."], "on_the_method": {"uncertainty_of_the_calculation": {"formation energy": "0.07 eV per atom"}}}, "run_times": {"this_calculation": ["VASP, BEEF-vdW single point (8 atoms, 3×3×3 k-mesh, light settings): 21 s on 16 vCPUs (AMD EPYC).", "The learned potential PET-OMat, finite-difference Hessian to precondition DFT's relaxation, 2 runs (8 atoms): 10 to 12 s each on 4 vCPUs (AMD EPYC).", "VASP, BEEF-vdW relaxation, 2 runs (8 atoms): 98 s (72 k-points, 3 steps) and 2.7 min (45 k-points, 5 steps) on 16 vCPUs (AMD EPYC).", "VASP, BEEF-vdW single point with its error ensemble, 3 runs: from 14 s (3 atoms, 288 k-points) to 41 s (8 atoms, 72 k-points) on 16 vCPUs (AMD EPYC), summing to 87 s.", "Together these used 1.7 vCPU-hours."]}}